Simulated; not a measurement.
{"formula": "LaYMg", "space_group": "Cmcm", "property": "a calculation that gave no result", "of": {"calculation": "the spins' linear response", "settings": {"transition": "Curie", "functional": "r2SCAN"}}, "method": {"name": "the spins' linear response, for the crystal as relaxed in r²SCAN", "program": "dft"}, "caution": "The crystal's structure or ground state is in some doubt; see the notes after the results.", "structure": {"cell": {"a": 5.456, "b": 12.744, "c": 5.436}, "sites": [["La", "4c", 0, 0.0883, 0.25], ["Y", "4c", 0, 0.3995, 0.25], ["Mg", "4c", 0, 0.7512, 0.25]], "relaxed_in": "r²SCAN", "starting_structure": "a calculated one from the Alexandria database"}, "ground_state": {"method": "r²SCAN", "program": "dft", "energy_above_hull_meV_per_atom": 28, "magnetic_order": "ferromagnetic", "kind_of_order_is_decided_in_this_method": false}, "notes_on_the_results": {"notes": ["The calculation in r²SCAN gave no ordering temperature. The response couldn't be completed, as happens where a moment dies on the finer mesh or the state is unstable, so there are no values.", "The remaining notes are on the crystal's structure and ground state.", "The magnetic order is undecided, since the lowest states are too close to rank with confidence. DFT often gives a metal weak moments that the real one lacks, so this one's may not be real."]}, "run_times": {"this_calculation": ["r²SCAN single point (6 atoms, 96 k-points, spin-polarised, light settings): 14 s on 4 vCPUs (AMD EPYC).", "r²SCAN single point with exchange couplings, stopped by an error (6 atoms, 648 k-points, spin-polarised): 3.7 min on 16 vCPUs (AMD EPYC).", "Together these used 60 vCPU-minutes."]}}